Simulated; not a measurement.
{"formula": "NiRuSbO6", "space_group": "P-31c", "property": "magnetic ground state among collinear orders", "method": {"name": "r²SCAN+U (U = 2.4 eV on Ni)", "program": "dft", "known_error": "On oxides and halides with a U in our tests, it told rightly whether a magnet has a net moment or is an antiferromagnet in 158 of 184, missed measured ordered moments by 0.3 μB on average, and gave an order to 10 of 11 that really have none. Its competing phases and elements may have used any of our builds. Put on one zero, their energies agreed within 0.13 meV per atom in nine of ten, but about one magnetic run in fifty ended in another state."}, "notes": ["The moments are spins alone, and a site's is that within a sphere whose radius is about 0.4 of its atom's shortest bond. That holds only a third to three quarters of a 4d or 5d ion's spin.", "The values with spin–orbit coupling rest on a further run, with no atom moved and the spins started along c. All the others leave it out.", "The magnetic orders were compared without spin–orbit coupling, which is strong on Ru, and can change which is lowest."], "caution": "Some of these results are doubtful; see the notes after them.", "structure": {"cell": {"a": 5.118, "c": 8.76}, "sites": [["Ni", "2b", 0, 0, 0], ["Ru", "2c", "1/3", "2/3", 0.25], ["Sb", "2d", "2/3", "1/3", 0.25], ["O", "12i", 0.0057, 0.3515, 0.1302]], "relaxed_in": "r²SCAN+U (U = 2.4 eV on Ni)", "starting_structure": "a calculated one from the Alexandria database"}, "values": {"magnetic_order": "antiferromagnetic", "kind_of_order_is_decided_in_this_method": true, "net_moment_μB_per_formula_unit": 0.0, "site_moments_μB": {"Ni": [1.73, -1.73], "Ru": [1.49, -1.49], "O": [0.1, -0.1]}, "with_spin_orbit": {"sizes_of_spin_moments_μB": {"Ni": 1.72, "Ru": 1.48}}, "without_it_on_the_same_k_points": {"sizes_of_spin_moments_μB": {"Ni": 1.73, "Ru": 1.49}}, "list_of_orders": [{"order": "the ground state's order (spins opposed in 2/3 of the Ni–Ru pairs at 3.68 Å and 2/3 of the Ru–Ru pairs at 5.29 Å)", "energy_meV_per_magnetic_atom": -52}, {"order": "spins opposed in half of the Ni–Ru pairs at 3.68 Å and 2/3 of the Ru–Ru pairs at 5.29 Å", "energy_meV_per_magnetic_atom": -45}, {"order": "spins opposed in half of the Ni–Ru pairs at 3.68 Å and 1/3 of the Ru–Ru pairs at 5.29 Å", "energy_meV_per_magnetic_atom": -45}, {"order": "Ni opposed to Ru (spins opposed in all of the Ni–Ru pairs at 3.68 Å and none of the Ru–Ru pairs at 5.29 Å)", "energy_meV_per_magnetic_atom": -41}, {"order": "parallel spins", "energy_meV_per_magnetic_atom": 0}]}, "ground_state": {"method": "r²SCAN+U", "program": "dft", "energy_above_hull_meV_per_atom": 93}, "notes_on_the_results": {"notes": ["By their coarse meshes of k-points, the list's energies can be several meV off.", "Spins are opposed in 2/3 of the Ni–Ru pairs at 3.68 Å and in none of the Ni–Ni pairs at 4.38 Å. The spins form alternating (110) layers, 2.6 Å apart.", "This is the lowest state found from ten collinear starts. The list's distances and energies, per Ni or Ru atom, are from rougher runs with fewer k-points, on the structure relaxed from parallel spins. With the two compared states relaxed and with the full k-points, this state lies 54 meV per Ni or Ru atom below parallel spins. The list leaves out further states, from −39 up.", "The crystal has moments on Ru, which has no U, and in our tests on such compounds the gap in r²SCAN+U was typically a third of HSE06's."]}}